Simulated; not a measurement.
{"formula": "Na2MgSi5O12", "space_group": "P2/c", "property": "point defect", "of": {"defect": "Si vacancy", "site": ["Si", "2f", 0.5, 0.8469, 0.25]}, "method": {"name": "r²SCAN supercell at one k-point, searched from several starting structures in PBEsol, corrected for its size, and set against HSE06's band edges", "program": "VASP 6.6.1, with our DFT code for the band edges and the permittivity, and pydefect 0.10.1 for the correction", "known_error": "This sort of defect wasn't checked systematically, but donors' levels deeper than 0.1 eV were 0.4 eV from measured ones on average, and anion vacancies' 0.6 eV, and localised holes were up to 0.8 eV too deep; formation energies were 0.5 eV off for Schottky and Frenkel pairs, nearly all in halides, and a like calculation of neutral oxygen vacancies was 0.8 eV off."}, "notes": ["The remaining notes are on the crystal's structure and ground state.", "The gap in r²SCAN is typically 20 to 30% too narrow, by our tests."], "caution": "Some of these results are doubtful; see the notes after them.", "values": {"host_band_gap_eV": 7.0, "stable_charges": null, "transition_levels": [{"charges": "-1/-3", "above_valence_band_eV": null, "below_conduction_band_eV": null}, {"charges": "-3/-4", "above_valence_band_eV": 4.78, "below_conduction_band_eV": 2.23, "kind": "hole localised at the defect"}], "formation_energy_with_fermi_level_at_valence_band_top_eV": {"+1": 6.72, "0": 8.01, "-1": null, "-2": 12.67, "-3": 14.57, "-4": 19.35}, "formation_energy_with_fermi_level_in_mid_gap_eV": 4.07, "growth_for_these_energies": {"favours_the_defect": "most", "chemical_potentials_from_elements_at_0_K_eV": {"Si": -6.86}, "in_equilibrium_with": ["the phases into which the crystal would decompose, in its place", "O₂ gas at 1000 K and 1 bar", "solid SiO₂ from the Materials Project"]}, "opposite_growth": {"chemical_potentials_from_elements_at_0_K_eV": {"Si": 0.0}, "in_equilibrium_with": ["the phases into which the crystal would decompose, in its place", "elemental Si"], "adds_to_formation_energy_eV": 6.86}, "unpaired_electrons": {"-3": 1, "-4": 0}, "capture_of_a_carrier": {"charge_before": -3, "captures": "electron", "zero_phonon_line_eV": 2.23, "relaxation_energy_eV": 1.89, "mean_phonon_energy_meV": 69, "huang_rhys_factor": null, "classical_barrier_to_nonradiative_capture_eV": 0.02, "emission_peak_if_radiative_eV": null, "emission_width_at_300_K_eV": null}}, "structure": {"cell": {"a": 5.272, "b": 8.629, "c": 9.236, "beta": 104.62}, "sites": [["Na", "2e", 0, 0.052, 0.25], ["Na", "2f", 0.5, 0.4571, 0.25], ["Mg", "2e", 0, 0.6553, 0.25], ["Si", "2f", 0.5, 0.8469, 0.25], ["Si", "4g", 0.1989, 0.3351, 0.4628], ["Si", "4g", 0.3182, 0.1515, 0.0448], ["O", "4g", 0.0854, 0.2472, 0.0924], ["O", "4g", 0.1929, 0.4942, 0.9018], ["O", "4g", 0.2606, 0.1558, 0.8621], ["O", "4g", 0.3004, 0.307, 0.6439], ["O", "4g", 0.3168, 0.0151, 0.6243], ["O", "4g", 0.3994, 0.2336, 0.3872]], "relaxed_in": "r²SCAN", "starting_structure": "a measured one from the Crystallography Open Database"}, "ground_state": {"method": "r²SCAN", "program": "our DFT code", "energy_above_hull_meV_per_atom": 13, "magnetic_order": "none"}, "notes_on_the_results": {"notes": ["Charges from +4 to −4 were calculated, in a supercell of 120 atoms whose images lie 10.1 Å apart. There, at one mean-value k-point, away from Γ, VASP relaxed 75 defect structures with PBEsol, and then, with r²SCAN, the best at each charge that the defect held. A relaxation stops, often at its first step in the second functional, once it is predicted to gain under 4 meV more in the first or 8 meV in the second, and that gain is counted. One that runs out of steps may have up to 50 meV left. The size correction (after Kumagai and Oba) uses a static permittivity of 6.5 to 7.7 by axis. Of three sites it is on the one that is lowest at a charge of −4, by 0.06 and 0.10 eV in PBEsol. Its other charges were started only there, and on another site its levels may differ.", "Aligned by the mean electrostatic potential, HSE06's valence-band top lies 0.86 eV below r²SCAN's, and its conduction-band bottom 0.22 eV above r²SCAN's, whose gap is 5.92 eV with the supercell's settings. Unless it is said below, a deep level stays put while those edges move, so its depth changes by that edge's shift.", "The level (−1/−3) isn't settled: at a charge of −1, its hole might trap itself in so polar a crystal, and no distortion that would trap it was calculated. At the level (−3/−4) the hole is localised on a single O (one with 1 Mg, 1 Na and 1 Si neighbours). Its energy is taken from the orbital that it empties, in the distorted cell with that orbital filled, since r²SCAN would spread it out, and moves with the valence-band top from r²SCAN to HSE06.", "At a charge of −4, its 6 nearest O (at first 1.77 to 1.82 Å away) move about 0.4 Å outwards. At a charge of 0, one O atom nearby moves 2.2 Å towards the site, and then has 1 Si at 1.56 Å, 1 Mg at 1.96 Å and 1 Na at 2.20 Å, while 2 other O atoms move 1.1 to 1.8 Å, and 3 atoms have between them formed 2 O–O bonds of 1.45 to 1.52 Å. At a charge of +1, with one unpaired electron and 78% of the atoms' spin on two O, one O atom nearby moves 2.4 Å towards the site, and then has 1 Si at 1.60 Å, 1 Mg at 2.02 Å and 1 Na at 2.27 Å, while one other O atom moves 1.7 Å towards the site, and 3 atoms have between them formed 2 O–O bonds of 1.43 to 1.48 Å. At a charge of −3 the defect has the localised hole. 77% of its orbital is on one O, with 16% on another O nearby. The first O's bond to Si, of 1.55 Å, lengthens by 0.09 Å, its bond to Mg, of 2.01 Å, lengthens by 0.11 Å, and its bond to Na, of 2.11 Å, lengthens by 0.12 Å. The O moves 0.19 Å relative to those neighbours. A bond forms between one O and one Si, which close from 3.02 to 1.80 Å.", "At a charge of −2 it or the atoms near it can rearrange, but the best such structure that was found misses being stable by 0.28 eV where it comes nearest: its 6 nearest O (at first 1.77 to 1.82 Å away) move by up to 0.5 Å outwards, and two O have formed a bond of 1.48 Å.", "These energies put the crystal 13 meV per atom above its competing phases of other formulas, which is within the functional's error, so it is taken as level with them, which narrows the chemical potentials' range or fixes them.", "At a charge of −3 the defect can capture an electron from the conduction-band bottom, which frees 2.23 eV. The atoms then move, by 6.4 amu^½ Å in mass-weighted distance, and give 1.89 eV to phonons, so the emission peaks at 0.34 eV. Of that relaxation, 0.26 eV is the correction for the cell's size, mostly for the ions' polarisation beyond it. The motion and its forces are only those within the cell. By the forces that set off that motion, the phonons' mean energy is 69 meV, and so the Huang–Rhys factor is 27. That makes the band 0.85 eV wide at half its height in the cold, and 0.91 eV at 300 K. The two states' parabolas cross 0.02 eV up, which is the classical barrier to capture without light. Any error in HSE06's gap passes into these energies. Stiff modes rule the phonons' mean energy, and far softer ones the atoms' motion, so that Huang–Rhys factor can't be trusted. By these energies so much of what the capture frees goes to phonons that it would hardly give light, so its peak and width are only for information. The electron is taken from its band's edge, though by this method it first traps itself in this crystal, by perhaps 0.61 eV, which would lower the zero-phonon line by as much. In our tests in GaN, this method's emission peaks were 0.15 to 0.9 eV too low.", "At a charge of +4, +2 and −2 at least one starting structure didn't settle, or rearranged the whole cell, and is left out. At a charge of −2 or above, the vacancy's holes can bond the anions around it in many ways. So further starting structures brought those anions together, or moved one towards the empty site. The most promising new structures, if any, were also relaxed in r²SCAN, and count where it finds them clearly lower. A still lower one isn't ruled out.", "These further numbers aren't settled. States at a charge of +3 and −1 aren't counted, since this method can't put a further, loosely held hole on the same footing as the trapped first one. If they are counted, then by r²SCAN's own states, at +4, +3, +2, +1, 0, −1, −2, −3 and −4, without the trapped one, (+3/+1) lies 0.18 eV above the valence-band top, (0/−1) lies 2.09 eV above the valence-band top and (−1/−2) lies 2.56 eV above the valence-band top. A carrier in a wide orbital is counted from its band edge there, and moves with it from r²SCAN to HSE06. The energy of so spread a hole depends on the cell. At its one k-point, the perfect crystal's highest filled level lies 0.04 eV below the valence-band top.", "By this method a hole also traps itself in the perfect crystal, by 1.27 eV, so no more than the rest of its depth binds it to the defect. Whether a charge more positive than −1 is stable isn't known, since that turns on an energy that this method can't give.", "These numbers aren't settled, and are only for information. The charges that came out stable are +1, 0, −3 and −4. With the Fermi level at the valence-band top, the formation energy came out at 12.42 eV or less at a charge of −1. A bound isn't a run's energy, but that of the next charge with a weakly bound carrier added. Counted from the valence-band top, the runs put the level (+1/0) at 1.29 eV and the level (0/−3) at 2.19 eV.", "O₂ is taken as no richer than at 1000 K and 1 bar, and all else is at 0 K. With the Fermi level less than 2.17 eV below the conduction-band bottom its energy is below zero, so it would form until it had pushed the Fermi level back.", "The size correction reaches 4.9 eV, so the energy at a charge of −4 is less sure. Only the nearest neighbours are listed, so longer bonds may be left out. HSE06 often makes so wide a gap too narrow, by a few tenths of an eV or, in the widest, by over 2 eV, so levels may lie further from one edge or both than is given, and one just inside the true gap may be missed. The edges' error also passes into the formation energies of charged states, and of those with a shallow or localised carrier."]}, "run_times": {"this_property": ["Our DFT code, r²SCAN single point (40 atoms, 24 k-points): 16 s on 4 vCPUs (AMD EPYC).", "Our DFT code, HSE06 single point with band energies (40 atoms, 16 k-points, bands at 1 k-point): 2.4 min on 16 vCPUs (Intel Xeon).", "Our DFT code, r²SCAN single point with band energies (40 atoms, 54 k-points, bands at 4 k-points): 10 s on 16 vCPUs (Intel Xeon).", "Our DFT code, r²SCAN DFPT Γ-point phonons, permittivity and Born charges with their ground state (40 atoms, 24 k-points, further k-points of its own for the field's response): 1.7 min on 16 vCPUs (AMD EPYC).", "pydefect, finite-size charge corrections, 71 runs: 2 to 5 s each on 4 vCPUs, summing to 3.5 min.", "Its runs, timed or not, include those on the perfect crystal, and any on an element, but not those behind its hull of competing phases."]}}